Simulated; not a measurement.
{"formula": "Ca2VN3", "space_group": "Cmce", "property": "Bader charges", "method": {"name": "r²SCAN, with Bader's analysis of the density", "program": "our DFT code", "known_error": "In our tests on over 100 crystals, our DFT code's and VASP's mean charges of an element differed by 0.01 e in the median, and by about 0.3 e at most, in perchlorates, where our DFT code's match a calculation with all the electrons."}, "notes": ["Sites are numbered by element in the order of the structure's list, and are given only where an element's atoms differ by 0.05 e or more.", "A Bader charge is not an oxidation state: in a salt it's usually smaller, and in an alloy it also counts how the atoms share the space.", "Our own script averages the atoms' charges, and gives any maximum of the density on a bond between two like atoms of a non-metal or metalloid to those atoms.", "The remaining notes are on the crystal's structure and ground state.", "The gap in r²SCAN is typically 20 to 30% too narrow, by our tests."], "caution": "The crystal's structure or ground state is in some doubt; see the notes after the results.", "structure": {"cell": {"a": 5.542, "b": 10.52, "c": 11.567}, "sites": [["Ca", "8f", 0, 0.045, 0.1469], ["Ca", "8f", 0, 0.1364, 0.5775], ["V", "8f", 0, 0.2496, 0.8392], ["N", "8e", 0.25, 0.3038, 0.25], ["N", "8f", 0, 0.084, 0.3648], ["N", "8f", 0, 0.1581, 0.966]], "relaxed_in": "r²SCAN", "starting_structure": "a guess, made by putting other elements into another crystal's structure, and relaxing or resizing it with learned potentials"}, "values": {"mean_charges_e": {"Ca": 1.5, "V": 1.89, "N": -1.63}, "charges_of_unlike_sites_e": {"N1": -1.58, "N2": -1.69, "N3": -1.61}, "mean_basin_volumes_Å3": {"Ca": 12.6, "V": 7.8, "N": 17.1}}, "ground_state": {"method": "r²SCAN", "program": "our DFT code", "energy_above_hull_meV_per_atom": 9, "magnetic_order": "none"}, "notes_on_the_results": {"notes": ["The remaining notes are on the crystal's structure and ground state.", "The crystal lies 9 meV per atom above another structure of this formula, a measured one (COD 8100807) in space group C2/c."]}, "run_times": {"this_property": ["Our DFT code, r²SCAN single point with Bader charges (24 atoms, 120 k-points): 12 s on 16 vCPUs (AMD EPYC)."]}}